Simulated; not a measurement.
{"material": "amorphous SiO₂/largely crystalline HfO₂ with an oxide layer of 75% Ga and 25% Al", "family": "dipole layers between amorphous silica and largely crystalline hafnia", "design": {"dopant": "Al", "codopant": "Ga", "share": 75}, "added_cations_1e14_per_cm2": {"Al": 1.81, "Ga": 5.44}, "method": "Learned potentials made this structure. NEP89 quenched the two films, and PET-MAD relaxed them, and then, with every mass set to 25 u, melted the middle of the stack at 5000 K, held it at 3200 K for 4.5 ps, cooled it to 1400 K in 9 ps and then to 100 K, and relaxed it. r²SCAN at 500 eV (PAW, Γ point, dipole correction) then relaxed it for up to 12 steps, towards 0.12 eV/Å. Atoms tagged 0 stayed where the potentials put them, and those tagged 2 moved as one body. The undoped stacks' and crystalline oxides' values were calculated beforehand in the DFT code, with the same PAW files. A threshold shift is the vacuum step of a blank, which is the same stack with a layer of HfO₂, less this stack's.", "check_against_measurements": "This method missed its check: for six elements, differences between mean shifts were 0.32 V off, where 0.25 was allowed and predicting no change gives 0.44. That supports a large change's direction, and not its size. The other quantities are unchecked. Measured with Al alone, in other stacks: +40 mV for each 10¹⁴/cm² (Suarez-Segovia et al., IEEE Electron Device Letters), and +0.12 V for 0.56 nm of its oxide (Zheng et al., IEEE Transactions on Electron Devices, 2022). No measured shift was compared for Ga.", "limits": "There is no silicon channel, gate metal or fixed charge, and the layer was put at the interface by hand. The potentials have no explicit long-range electrostatics. PET-MAD's energies favour large dipoles more than r²SCAN's do, so it probably exaggerates differences between layers. The slab's free faces can set its gap. The melt's height is fixed by an assumed volume for each oxide, which the added thickness mostly repeats.", "note": "This is one small glass. Its step scatters from glass to glass by 0.6 to 1.2 V, depending on the layer, so only the mean of many is a prediction. A state's shares are as the DFT code divides it among the atoms, and another division would give other shares.", "zero_of_the_shifts": "The blank only adds HfO₂ to HfO₂, which should shift nothing, yet its vacuum step lies 0.26 ± 0.05 V from that of the stack with no layer, for an unknown cause. So the zero of these shifts is unsure by about that much, and those from the blank were mostly more negative than the measured ones.", "threshold_shift_of_all_cells_V": {"mean": 0.098, "standard_error": 0.073, "cells": 128, "mean_from_the_stack_with_no_layer": 0.363}, "r2SCAN": {"vacuum_step_hafnia_less_silica_eV": -1.339, "slab_gap_eV": 3.852, "highest_filled_state_shares": {"O": 0.94, "Si": 0.01, "Hf": 0.01, "Ga": 0.04, "Al": 0.0}, "lowest_empty_state_shares": {"O": 0.39, "Si": 0.0, "Hf": 0.61, "Ga": 0.0, "Al": 0.0}, "threshold_shift_V": 0.543, "largest_force_left_eV_per_angstrom": 0.082, "dopants": {"Al": {"effective_coordination_number": 3.94, "oxygen_bond_angstrom": 1.775, "share_of_its_oxygens_on_Si": 0.5, "share_of_its_oxygens_on_Hf": 0.5}, "Ga": {"effective_coordination_number": 3.92, "oxygen_bond_angstrom": 1.848, "share_of_its_oxygens_on_Si": 0.27, "share_of_its_oxygens_on_Hf": 0.64}}, "Si_O_Si_bridges": 43, "oxygens_on_one_Si": 10, "O_O_bonds": 0}, "structure_from_the_learned_potentials": {"cell_angstrom": [10.5, 10.5, 29.0], "elements": "O Si O O Si O O O Si O O O Si Si O O Si O O Si Si Si O O O O O O O Si Si O O Si O Si Si O Si O O O O O O O Si O O Si O Si O Si O Si O O O Si O O O Si O O Si Si O O O O O O Hf O O Hf O Hf O Hf O O Hf O O O O O O Hf O O Hf Hf O O Hf O Hf O O O O O O Hf Hf Hf O Hf O Hf Hf O Hf O O O O Hf O O O Hf Hf O O Hf O O O Hf O O Hf O O O Hf O O O O O O Ga O Ga Ga Ga Al O O O Ga O Al O O O O Ga", "tags": "11101001111001111000000001101101110011010000100011111010011010010000101122212222121121212211212111112211211111222112112211221221122212111222122111111111111111111111", "positions_angstrom": [[10.436, 0.909, 13.452], [1.156, 10.347, 13.288], [6.029, 6.219, 9.291], [5.727, 4.44, 7.548], [4.164, 6.724, 13.109], [9.86, 3.636, 6.148], [4.069, 10.345, 7.887], [3.706, 5.172, 12.822], [10.149, 2.175, 14.501], [7.09, 4.013, 10.015], [2.312, 4.88, 15.184], [3.89, 1.062, 5.544], [5.192, 7.603, 6.332], [5.887, 1.211, 11.231], [0.96, 4.533, 10.063], [3.207, 5.799, 9.406], [1.583, 5.948, 9.57], [2.062, 2.992, 5.897], [9.553, 6.292, 6.306], [6.739, 4.906, 8.706], [4.602, 10.347, 6.342], [10.162, 10.208, 6.774], [0.714, 2.523, 8.085], [4.682, 3.587, 5.46], [3.867, 2.398, 7.803], [4.409, 6.298, 14.774], [2.112, 3.016, 11.804], [0.279, 1.008, 5.977], [8.826, 2.171, 9.289], [8.185, 8.363, 9.446], [3.622, 2.554, 6.183], [1.243, 7.049, 10.744], [4.597, 1.94, 11.944], [3.688, 4.753, 14.42], [6.201, 0.14, 6.509], [4.479, 6.776, 9.176], [1.334, 7.432, 12.363], [0.533, 1.73, 10.518], [4.22, 1.172, 8.829], [3.094, 1.16, 10.012], [7.399, 4.626, 5.572], [4.439, 8.884, 5.634], [8.222, 4.952, 8.019], [5.248, 6.187, 5.538], [5.641, 1.294, 9.585], [1.017, 6.368, 8.014], [5.783, 4.693, 5.956], [9.318, 7.638, 8.642], [0.665, 6.318, 13.298], [0.646, 3.296, 11.105], [5.584, 7.236, 12.658], [3.029, 1.671, 11.577], [7.65, 8.041, 10.842], [8.778, 4.847, 6.473], [5.98, 10.206, 11.735], [7.301, 9.563, 7.012], [8.658, 9.953, 6.233], [0.423, 3.44, 13.867], [2.91, 7.681, 12.789], [10.303, 7.266, 7.398], [7.301, 1.974, 11.513], [10.142, 0.188, 8.328], [4.367, 7.405, 7.703], [8.201, 2.956, 10.586], [7.586, 9.566, 8.614], [0.325, 8.695, 6.744], [10.347, 1.604, 9.096], [0.586, 2.57, 6.469], [9.514, 3.55, 11.398], [6.732, 8.081, 6.609], [0.669, 8.941, 12.588], [4.517, 8.004, 10.207], [8.778, 9.45, 21.525], [5.279, 6.727, 21.725], [1.779, 8.201, 23.11], [6.911, 8.038, 19.767], [3.52, 1.805, 23.534], [0.025, 0.364, 22.004], [5.272, 4.197, 21.528], [0.025, 5.613, 22.011], [1.537, 2.432, 18.496], [5.281, 8.2, 23.115], [1.448, 10.1, 17.694], [6.896, 5.307, 19.824], [7.026, 0.363, 22.011], [0.006, 4.917, 19.757], [7.024, 1.802, 23.539], [5.963, 8.654, 15.077], [0.029, 9.496, 23.477], [1.776, 6.726, 21.722], [10.097, 5.146, 15.951], [4.936, 2.486, 16.417], [1.775, 1.477, 21.718], [3.471, 0.942, 16.704], [8.773, 2.949, 23.115], [1.722, 9.13, 19.467], [8.825, 0.035, 17.919], [1.752, 5.828, 17.99], [8.189, 4.225, 16.038], [5.136, 1.809, 18.468], [1.773, 2.949, 23.112], [7.032, 9.496, 23.488], [4.085, 4.099, 17.634], [0.138, 7.934, 19.312], [3.528, 7.057, 23.534], [3.453, 0.032, 19.791], [0.091, 0.051, 19.858], [5.207, 3.769, 19.382], [7.175, 1.369, 18.201], [2.007, 4.255, 19.372], [0.025, 1.802, 23.535], [3.526, 5.614, 22.009], [8.778, 6.727, 21.723], [3.599, 6.674, 17.767], [0.058, 1.198, 17.848], [8.775, 1.48, 21.722], [8.578, 4.029, 19.478], [8.577, 7.737, 17.886], [3.531, 9.499, 23.486], [0.03, 7.054, 23.539], [5.651, 6.68, 17.401], [8.778, 9.14, 19.369], [5.284, 9.447, 21.529], [5.276, 1.476, 21.725], [7.043, 2.752, 19.787], [8.78, 8.2, 23.112], [7.026, 5.612, 22.013], [8.515, 5.294, 17.885], [3.23, 8.265, 16.68], [3.526, 0.363, 22.008], [7.016, 4.245, 23.489], [1.782, 9.448, 21.525], [3.592, 8.06, 19.264], [5.273, 2.951, 23.114], [7.068, 0.101, 19.919], [7.23, 5.625, 15.181], [5.377, 9.286, 19.396], [8.767, 4.199, 21.531], [7.03, 7.053, 23.54], [1.773, 4.198, 21.528], [10.289, 6.473, 17.619], [0.018, 4.245, 23.485], [3.522, 4.248, 23.486], [1.474, 9.864, 14.874], [6.208, 9.804, 17.719], [2.437, 0.493, 12.553], [0.37, 7.752, 16.292], [10.2, 9.14, 15.477], [4.582, 3.487, 14.762], [5.836, 8.472, 11.377], [6.935, 9.889, 15.894], [3.243, 1.504, 18.667], [2.615, 9.876, 16.333], [3.665, 5.436, 19.82], [9.07, 2.575, 18.166], [6.496, 1.191, 16.132], [6.067, 6.947, 15.493], [8.639, 9.798, 15.193], [0.698, 5.038, 14.532], [8.651, 2.717, 14.829], [0.203, 1.603, 15.949], [3.482, 2.874, 19.987], [6.669, 3.427, 17.232], [7.151, 6.656, 18.496]]}, "structure_after_r2SCAN": {"cell_angstrom": [10.5, 10.5, 29.0], "elements": "O Si O O Si O O O Si O O O Si Si O O Si O O Si Si Si O O O O O O O Si Si O O Si O Si Si O Si O O O O O O O Si O O Si O Si O Si O Si O O O Si O O O Si O O Si Si O O O O O O Hf O O Hf O Hf O Hf O O Hf O O O O O O Hf O O Hf Hf O O Hf O Hf O O O O O O Hf Hf Hf O Hf O Hf Hf O Hf O O O O Hf O O O Hf Hf O O Hf O O O Hf O O Hf O O O Hf O O O O O O Ga O Ga Ga Ga Al O O O Ga O Al O O O O Ga", "tags": "11101001111001111000000001101101110011010000100011111010011010010000101122212222121121212211212111112211211111222112112211221221122212111222122111111111111111111111", "positions_angstrom": [[10.362, 0.99, 13.055], [1.088, 10.431, 12.995], [6.048, 6.241, 9.272], [5.727, 4.44, 7.548], [4.052, 6.826, 12.939], [9.86, 3.636, 6.148], [4.069, 10.345, 7.887], [3.624, 5.32, 12.488], [10.102, 2.287, 14.011], [6.979, 3.936, 9.958], [2.216, 4.664, 14.712], [3.89, 1.062, 5.544], [5.192, 7.603, 6.332], [5.915, 1.182, 11.186], [0.946, 4.636, 10.214], [3.226, 5.77, 9.367], [1.603, 5.943, 9.54], [2.062, 2.992, 5.897], [9.553, 6.292, 6.306], [6.739, 4.906, 8.706], [4.602, 10.347, 6.342], [10.162, 10.208, 6.774], [0.714, 2.523, 8.085], [4.682, 3.587, 5.46], [3.867, 2.398, 7.803], [4.251, 6.266, 14.593], [2.212, 3.055, 11.694], [0.279, 1.008, 5.977], [8.791, 2.12, 9.2], [8.199, 8.373, 9.445], [3.622, 2.554, 6.183], [1.323, 7.207, 10.543], [4.635, 1.939, 11.87], [3.628, 4.719, 14.02], [6.201, 0.14, 6.509], [4.479, 6.776, 9.176], [1.314, 7.577, 12.125], [0.482, 1.814, 10.545], [4.22, 1.172, 8.829], [3.079, 1.133, 9.966], [7.399, 4.626, 5.572], [4.439, 8.884, 5.634], [8.222, 4.952, 8.019], [5.248, 6.187, 5.538], [5.655, 1.248, 9.55], [1.017, 6.368, 8.014], [5.783, 4.693, 5.956], [9.318, 7.638, 8.642], [0.608, 6.448, 13.006], [0.584, 3.372, 11.267], [5.553, 7.236, 12.648], [3.067, 1.717, 11.491], [7.68, 8.046, 10.85], [8.778, 4.847, 6.473], [5.974, 10.191, 11.733], [7.301, 9.563, 7.012], [8.658, 9.953, 6.233], [0.334, 3.547, 13.152], [2.846, 7.846, 12.692], [10.303, 7.266, 7.398], [7.331, 1.918, 11.45], [10.142, 0.188, 8.328], [4.367, 7.405, 7.703], [8.155, 2.928, 10.476], [7.586, 9.566, 8.614], [0.325, 8.695, 6.744], [10.347, 1.604, 9.096], [0.586, 2.57, 6.469], [9.39, 3.642, 11.212], [6.732, 8.081, 6.609], [0.601, 9.056, 12.266], [4.51, 7.965, 10.256], [8.845, 9.541, 21.02], [5.346, 6.818, 21.22], [1.846, 8.292, 22.605], [6.974, 8.123, 19.284], [3.587, 1.896, 23.029], [0.092, 0.456, 21.499], [5.339, 4.289, 21.023], [0.092, 5.705, 21.506], [1.591, 2.505, 18.042], [5.348, 8.292, 22.61], [1.461, 10.195, 17.219], [6.956, 5.403, 19.332], [7.093, 0.454, 21.506], [0.064, 5.027, 19.203], [7.091, 1.894, 23.034], [5.901, 8.775, 14.679], [0.096, 9.587, 22.972], [1.843, 6.818, 21.218], [10.096, 5.126, 15.498], [4.969, 2.54, 15.949], [1.842, 1.568, 21.213], [3.498, 1.029, 16.238], [8.84, 3.041, 22.61], [1.782, 9.214, 18.976], [8.914, 0.122, 17.399], [1.835, 5.898, 17.462], [8.158, 4.332, 15.566], [5.198, 1.882, 17.992], [1.84, 3.04, 22.607], [7.099, 9.588, 22.983], [4.104, 4.149, 17.143], [0.216, 8.003, 18.826], [3.595, 7.148, 23.029], [3.508, 0.114, 19.305], [0.134, 0.138, 19.362], [5.273, 3.874, 18.885], [7.234, 1.448, 17.729], [2.098, 4.346, 18.857], [0.092, 1.893, 23.03], [3.593, 5.705, 21.504], [8.844, 6.818, 21.218], [3.654, 6.778, 17.165], [0.121, 1.329, 17.322], [8.842, 1.571, 21.217], [8.622, 4.109, 18.989], [8.655, 7.821, 17.413], [3.598, 9.59, 22.981], [0.097, 7.146, 23.034], [5.709, 6.786, 16.92], [8.85, 9.246, 18.876], [5.351, 9.539, 21.024], [5.343, 1.567, 21.22], [7.096, 2.843, 19.305], [8.846, 8.292, 22.607], [7.092, 5.703, 21.508], [8.53, 5.375, 17.397], [3.248, 8.382, 16.137], [3.592, 0.454, 21.503], [7.083, 4.336, 22.984], [1.849, 9.539, 21.02], [3.639, 8.155, 18.695], [5.34, 3.042, 22.609], [7.155, 0.183, 19.419], [7.24, 5.735, 14.679], [5.43, 9.337, 18.908], [8.834, 4.291, 21.026], [7.097, 7.144, 23.035], [1.84, 4.289, 21.024], [10.343, 6.487, 17.212], [0.085, 4.336, 22.98], [3.588, 4.339, 22.981], [1.342, 9.954, 14.565], [6.278, 9.899, 17.254], [2.463, 0.534, 12.455], [0.418, 7.706, 15.827], [10.14, 9.088, 15.132], [4.622, 3.519, 14.283], [5.885, 8.468, 11.353], [6.95, 9.977, 15.437], [3.312, 1.598, 18.209], [2.622, 9.982, 15.87], [3.741, 5.521, 19.314], [9.115, 2.657, 17.684], [6.566, 1.291, 15.663], [6.064, 7.043, 14.95], [8.643, 9.823, 14.737], [0.658, 5.093, 14.09], [8.636, 2.852, 14.327], [0.283, 1.908, 15.447], [3.556, 2.966, 19.508], [6.68, 3.529, 16.773], [7.204, 6.76, 18.001]]}, "run_times": ["melt and quench of 2 cells with the learned potential PET-MAD, 64 runs (164 atoms): 2,758 to 4,999 s each on 4 vCPUs (AMD EPYC, Intel Xeon).", "r²SCAN relaxation, 128 runs (164 atoms): 114 to 558 s each on 16 vCPUs (AMD EPYC, Intel Xeon).", "HSE06 single point, 4 runs (164 atoms): 427 to 525 s each on 16 vCPUs (AMD EPYC)."]}